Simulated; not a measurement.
{"formula": "Ba2BiInSe5", "space_group": "Cmc2_1", "property": "point defect", "of": {"defect": "Mn on In's site"}, "method": {"name": "HSE06 supercell at one k-point, with the atoms held where r²SCAN+rVV10 left them after a search in PBEsol, and corrected for its size", "program": "VASP 6.6.1, with our DFT code for the band gap and the permittivities, and pydefect 0.10.1 for the correction", "known_error": "Twelve levels of V to Ni in five semiconductors, none an oxide or halide, lay 0.2 eV too near the valence band on average and up to 0.75."}, "notes": ["Charges from +4 to −2 were calculated, in a supercell of 54 atoms whose images lie 11.5 Å apart. There, at one mean-value k-point, away from Γ, VASP relaxed 41 defect structures with PBEsol, and then, with r²SCAN+rVV10, the best at each charge that the defect held. A relaxation stops, often at its first step in the second functional, once it is predicted to gain under 4 meV more in the first or 8 meV in the second, and that gain is counted. One that runs out of steps may have up to 50 meV left. The size correction (after Kumagai and Oba) uses a static permittivity of 16 to 37 by axis.", "Where Mn has a partly filled d or f shell, its levels are less sure, since its structures and spins come from semilocal functionals, and a hybrid too can misplace such a shell.", "Only the nearest neighbours are listed, so longer bonds may be left out."], "caution": "The crystal's structure or ground state is in some doubt; see the notes after the results.", "values": {"host_band_gap_eV": 1.78, "stable_charges": [0, -1], "transition_levels": [{"charges": "0/-1", "above_valence_band_eV": 0.23, "below_conduction_band_eV": 1.55}]}, "structure": {"cell": {"a": 4.325, "b": 19.093, "c": 13.23}, "sites": [["Ba", "4a", 0, 0.1134, 0], ["Ba", "4a", 0, 0.129, 0.3735], ["Bi", "4a", 0, 0.2163, 0.6632], ["In", "4a", 0, 0.442, 0.2438], ["Se", "4a", 0, 0.045, 0.6322], ["Se", "4a", 0, 0.2847, 0.0177], ["Se", "4a", 0, 0.3125, 0.32], ["Se", "4a", 0, 0.3585, 0.6843], ["Se", "4a", 0, 0.4957, 0.914]], "relaxed_in": "r²SCAN+rVV10", "starting_structure": "a measured one from the Crystallography Open Database"}, "ground_state": {"method": "r²SCAN+rVV10", "program": "our DFT code", "energy_above_hull_meV_per_atom": 0, "magnetic_order": "none"}, "notes_on_the_results": {"notes": ["VASP then ran HSE06 on six of the defect's structures and on the perfect cell, with the atoms held. Those are the states that were stable in r²SCAN or might become so, with any other spin that lay lowest in PBEsol but that neither of the two could hold, and the hybrid hasn't tested any other charge. The valence-band top is the perfect cell's highest level, moved by r²SCAN's step from its k-point to the true top, and the gap of 1.8 eV is HSE06's by our DFT code. These values leave out spin–orbit coupling, which narrows the ground state's gap by 0.10 eV.", "As the Fermi level rises through the gap, the defect's charge goes from 0 to −1. (0/−1) lies 0.23 eV above the valence-band top and 1.55 eV below the conduction-band bottom. No positive state was found to be stable in the gap (though the crossing (+1/0) lies only 0.12 eV inside the valence band).", "Counting from the valence-band top, the study from r²SCAN+rVV10's energies, in the same gap, has (+1/0) at 0.17 eV; (0/−1) at 0.45 eV.", "At a charge of 0, with four unpaired electrons and 91% of the atoms' spin on one Mn, it has 4 Se at 2.37 to 2.51 Å, where In had 4 Se at 2.55 to 2.67 Å. At a charge of −1, with five unpaired electrons and 97% of the atoms' spin on one Mn, it has 4 Se at 2.47 to 2.58 Å, where In had 4 Se at 2.55 to 2.67 Å.", "In HSE06 some of the charge is in a band at a charge of +4 and −2, so those are left out.", "The remaining notes are on the crystal's structure and ground state.", "Spin–orbit coupling narrows the gap in r²SCAN+rVV10 little, if at all. In our tests on such compounds of Pb, Bi or Po, that gap was typically 20 to 30% narrower than HSE06's, which may itself be too wide."]}, "run_times": {"this_property": ["Our DFT code, r²SCAN single point, 2 runs (18 atoms): 53 s (20 k-points) and 2.5 min (80 k-points) on 4 vCPUs (Intel Xeon).", "Our DFT code, r²SCAN single point with band energies (18 atoms, 20 k-points, bands at 48 k-points): 37 s on 16 vCPUs (AMD EPYC).", "Our DFT code, r²SCAN single point with band energies, 3 runs (18 atoms): from 70 s (20 k-points, bands at 6 k-points) to 82 s (60 k-points, bands at 4 k-points) on 4 vCPUs (Intel Xeon), summing to 3.9 min.", "Our DFT code, HSE06 single point with band energies (18 atoms, 24 k-points, bands at 1 k-point): 3.5 min on 32 vCPUs (AMD EPYC).", "Our DFT code, r²SCAN DFPT Γ-point phonons, permittivity and Born charges with their ground state (18 atoms, 40 k-points, further k-points of its own for the field's response): 18 min on 4 vCPUs (Intel Xeon 6975P-C).", "pydefect, finite-size charge corrections, 47 runs: 2 to 4 s each on 4 vCPUs, summing to 2.0 min.", "Its runs, timed or not, include those on the perfect crystal, and the semilocal search for the defect's structures."]}}